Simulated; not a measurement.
{"formula": "LaIrIn4", "space_group": "Pmma", "property": "optical response and colour of a metal", "method": {"name": "r²SCAN", "program": "dft", "known_error": "In our tests on 21 metals, its reflectance near 633 nm missed the measured one by 4 percentage points in the median, but by 19 to 28 in copper, TiN and AuAl₂, and in an earlier test by 38 in VN."}, "notes": ["The spectrum is that of independent particles, without local fields or spin–orbit coupling. The free electrons' damping isn't calculated, but taken as 0.1 eV. The transitions between bands are smeared by 0.1 eV, and their lifetimes, which would smooth peaks and dips, are left out.", "A reflectance is a flat surface's at normal incidence, and the colour is that of its mirror reflection in daylight. They and ε are means over polarisations. The film is free-standing and has that mean ε, and the sunlight is AM1.5G. The sphere is far smaller than the wavelength, and a value for a range is a mean over photon energy.", "r²SCAN misplaces the f levels of La, so the transitions from or to them are unreliable.", "The lowest plasmon is taken as the first energy at which ε₁ rises through zero with an ε₂ under 2, or under 5 if that zero is sharp. The strongest peak of energy loss can lie far higher. Over 8 eV ε₁ often grazes zero, so the plasmon can be many eV wide, and another zero could have counted. Its energy hasn't been tested against measurement."], "caution": "The crystal's structure or ground state is in some doubt; see the notes after the results.", "values": {"unscreened_plasma_energy_of_free_electrons_eV": 1.78, "least_unscreened_plasma_energy_over_polarisations_eV": 1.71, "polarisation_of_plasmon_and_onset": "none, as they are those of the mean ε", "lowest_plasmon_eV": 12.45, "interband_onset_eV": null, "reflectance_percent": {"450 nm": 52, "550 nm": 61, "633 nm": 59, "650 nm": 59}, "permittivity_at_633_nm": {"ε1": 3.1, "ε2": 30}, "interband_ε2": {"0.5 eV": 27, "0.75 eV": 29, "1 eV": 33, "1.25 eV": 41, "1.5 eV": 39, "2 eV": 31, "3 eV": 16, "5 eV": 7.8}, "colour_CIELAB": {"L*": 82, "a*": -3, "b*": 7, "C*": 8}, "sunlight_absorbed_by_an_opaque_piece_percent": 42, "daylight_through_a_10_nm_film_percent": 16, "width_of_hyperbolic_range_eV": 0.0, "absorption_of_a_small_sphere_in_water_um2_per_um3": {"400 to 700 nm": 13, "700 to 1350 nm": 2.9}, "mean_interband_ε2_from_800_to_2500_nm": 34}, "structure": {"cell": {"a": 8.455, "b": 4.455, "c": 7.519}, "sites": [["La", "2e", 0.25, 0, 0.3901], ["Ir", "2e", 0.25, 0, 0.7943], ["In", "2a", 0, 0, 0], ["In", "2f", 0.25, 0.5, 0.0566], ["In", "4j", 0.0643, 0.5, 0.6866]], "relaxed_in": "r²SCAN", "starting_structure": "a calculated one from the Alexandria database"}, "ground_state": {"method": "r²SCAN", "program": "dft", "energy_above_hull_meV_per_atom": 30, "magnetic_order": "none"}, "notes_on_the_results": {"notes": ["The free electrons' plasma energy is 1.78 eV (1.7 along a, 1.8 along b and 1.8 along c). The mean ε₁ first rises through zero at 0.23 eV, but with an ε₂ of 55 that is too damped to count as a plasmon. The lowest zero that is sharp, or has little loss, is the plasmon at 12.45 eV.", "Up to 8 eV, the mean ε₂ of the transitions between bands has a local peak of 42 at 1.4 eV. It is already over 1 at 0.3 eV, the lowest energy that is looked at, so no onset is given. A clear window, in which it stays under 1 just above the plasmon, is looked for only where the plasmon lies under 5 eV.", "At 633 nm, by axis, ε is −1.2 + 32i along a, 7.6 + 27i along b and 3.0 + 32i along c. Depending on the polarisation, it reflects 61% along a, 55% along b and 60% along c, a contrast of 6 points.", "The absorption of a small sphere of it in water has no strong, clear peak between 0.5 and 5 eV, but rises to 67 μm² per μm³ by 5 eV. The sphere's plasmon needs ε₁ near −3.5 and a small ε₂.", "From 2.63 eV to 3.07 eV, ε₁ is negative for one polarisation and positive for another, and that is the widest of several such stretches. But to count as hyperbolic it has to be larger in size than ε₂ in both, and no such range is 0.05 eV wide. Within that stretch it comes nearest at 2.80 eV, where ε is −0.98 + 15i along a, 2.5 + 17i along b and −4.4 + 14i along c.", "The remaining notes are on the crystal's structure and ground state.", "The crystal lies 30 meV per atom above another structure of this formula, one from Alexandria in space group Cmcm."]}, "run_times": {"this_property": ["r²SCAN single point with independent-particle optics (12 atoms, 224 k-points, 112-point k-mesh for the optics, 195 bands, k·p interpolation between the k-points): 2.2 min on 4 vCPUs (AMD EPYC)."]}}